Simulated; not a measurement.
{"material": "amorphous SiO₂/largely crystalline HfO₂ with an oxide layer of 75% Be and 25% Li", "family": "dipole layers between amorphous silica and largely crystalline hafnia", "design": {"dopant": "Li", "codopant": "Be", "share": 75}, "added_cations_1e14_per_cm2": {"Be": 5.44, "Li": 1.81}, "method": "Learned potentials made this structure. NEP89 quenched the two films, and PET-MAD relaxed them, and then, with every mass set to 25 u, melted the middle of the stack at 5000 K, held it at 3200 K for 4.5 ps, cooled it to 1400 K in 9 ps and then to 100 K, and relaxed it. r²SCAN at 500 eV (PAW, Γ point, dipole correction) then relaxed it for up to 12 steps, towards 0.12 eV/Å. Atoms tagged 0 stayed where the potentials put them, and those tagged 2 moved as one body. The undoped stacks' and crystalline oxides' values were calculated beforehand in the DFT code, with the same PAW files. A threshold shift is the vacuum step of a blank, which is the same stack with a layer of HfO₂, less this stack's.", "check_against_measurements": "This method missed its check: for six elements, differences between mean shifts were 0.32 V off, where 0.25 was allowed and predicting no change gives 0.44. That supports a large change's direction, and not its size. The other quantities are unchecked. No measured shift was compared for Be. No measured shift was compared for Li.", "limits": "There is no silicon channel, gate metal or fixed charge, and the layer was put at the interface by hand. The potentials have no explicit long-range electrostatics. PET-MAD's energies favour large dipoles more than r²SCAN's do, so it probably exaggerates differences between layers. The slab's free faces can set its gap. The melt's height is fixed by an assumed volume for each oxide, which the added thickness mostly repeats.", "note": "This is one small glass. Its step scatters from glass to glass by 0.6 to 1.2 V, depending on the layer, so only the mean of many is a prediction. A state's shares are as the DFT code divides it among the atoms, and another division would give other shares.", "zero_of_the_shifts": "The blank only adds HfO₂ to HfO₂, which should shift nothing, yet its vacuum step lies 0.26 ± 0.05 V from that of the stack with no layer, for an unknown cause. So the zero of these shifts is unsure by about that much, and those from the blank were mostly more negative than the measured ones. This layer's mean shift is negative from the blank and positive from the stack with no layer, so the calculation doesn't show which way it moves a threshold.", "threshold_shift_of_all_cells_V": {"mean": -0.21, "standard_error": 0.079, "cells": 128, "mean_from_the_stack_with_no_layer": 0.055}, "r2SCAN": {"vacuum_step_hafnia_less_silica_eV": -1.83, "slab_gap_eV": 3.92, "highest_filled_state_shares": {"O": 0.95, "Si": 0.0, "Hf": 0.04, "Be": 0.01, "Li": 0.0}, "lowest_empty_state_shares": {"O": 0.42, "Si": 0.0, "Hf": 0.58, "Be": 0.0, "Li": 0.0}, "threshold_shift_V": 0.369, "largest_force_left_eV_per_angstrom": 0.113, "dopants": {"Be": {"effective_coordination_number": 3.34, "oxygen_bond_angstrom": 1.584, "share_of_its_oxygens_on_Si": 0.38, "share_of_its_oxygens_on_Hf": 0.62}, "Li": {"effective_coordination_number": 2.85, "oxygen_bond_angstrom": 1.975, "share_of_its_oxygens_on_Si": 0.67, "share_of_its_oxygens_on_Hf": 0.67}}, "Si_O_Si_bridges": 42, "oxygens_on_one_Si": 12, "O_O_bonds": 0}, "structure_from_the_learned_potentials": {"cell_angstrom": [10.5, 10.5, 28.0], "elements": "O Si O O O O O O O O O O O Si Si Si O O Si Si O O O O Si Si O Si Si O Si O Si O O O O Si O Si Si O O O Si O O O O O Si O O O O O O O Si O Si O Si O O Si Si Si Si O O O Hf O O Hf Hf O O O O O O O O O O O O Hf O O O Hf O Hf O O O O O O Hf O Hf O O Hf Hf Hf O O Hf O O O Hf Hf O O O O Hf O Hf Hf O Hf O Hf O Hf O O Hf Hf O O O Hf O O O Hf O O Be Li Be O O Be Be Li O Be O O Be", "tags": "011001110001000011001101111100011001001110000010100101100001111000110011111211222221112122211112112122211122112122221122112121221122211222111212111111111111111", "positions_angstrom": [[9.02, 7.674, 6.327], [6.044, 9.524, 11.966], [3.394, 7.328, 11.017], [6.569, 7.898, 8.937], [5.704, 0.952, 7.979], [2.296, 10.228, 13.233], [3.361, 4.571, 15.138], [2.757, 1.9, 9.512], [7.184, 9.766, 6.389], [5.627, 4.313, 5.761], [6.888, 3.154, 7.646], [0.444, 1.75, 14.236], [9.786, 10.264, 6.287], [10.114, 6.482, 6.665], [3.222, 9.884, 6.607], [6.782, 3.162, 6.018], [5.858, 7.919, 12.149], [1.853, 4.395, 17.779], [4.653, 4.762, 7.027], [9.652, 3.538, 6.302], [5.597, 5.95, 10.576], [0.835, 8.106, 10.538], [3.261, 10.345, 8.159], [5.35, 2.511, 10.051], [3.199, 5.733, 14.029], [2.002, 7.067, 10.204], [2.188, 10.226, 10.657], [10.098, 8.669, 11.407], [9.175, 4.836, 8.924], [6.327, 1.685, 5.527], [5.993, 0.391, 6.455], [7.003, 9.845, 10.646], [3.126, 0.138, 11.936], [0.166, 2.249, 6.16], [3.303, 5.57, 6.602], [9.537, 4.612, 12.905], [5.41, 5.811, 7.993], [2.508, 6.942, 7.019], [4.541, 9.973, 11.634], [1.968, 4.438, 11.56], [7.778, 8.771, 9.676], [2.224, 7.022, 8.612], [3.272, 8.268, 6.527], [9.987, 6.098, 8.257], [8.67, 9.215, 6.818], [1.891, 0.118, 5.986], [8.756, 7.969, 10.735], [4.352, 3.371, 7.863], [7.97, 4.826, 16.95], [10.084, 5.055, 5.855], [0.534, 0.724, 6.689], [9.523, 4.178, 10.321], [1.067, 7.062, 6.308], [3.511, 1.732, 11.972], [7.418, 0.518, 15.814], [8.748, 9.251, 8.439], [8.274, 3.358, 5.446], [9.363, 3.619, 7.885], [5.638, 2.512, 8.452], [3.391, 4.057, 10.922], [7.691, 6.158, 15.96], [4.447, 5.9, 13.0], [9.839, 3.544, 11.739], [4.597, 10.316, 5.887], [0.81, 0.624, 8.319], [6.348, 6.304, 9.192], [3.789, 2.529, 10.576], [4.794, 6.794, 11.694], [2.168, 0.381, 9.209], [7.698, 5.417, 9.188], [6.602, 10.197, 13.279], [1.385, 5.652, 10.709], [7.465, 2.438, 16.434], [5.506, 2.479, 16.897], [8.27, 2.936, 14.615], [2.091, 0.807, 22.122], [2.135, 2.243, 18.249], [10.307, 8.378, 13.016], [3.84, 7.206, 22.553], [3.84, 10.013, 22.494], [7.338, 10.014, 22.502], [7.342, 1.956, 22.552], [3.84, 4.763, 22.499], [8.759, 9.696, 17.834], [7.343, 1.164, 18.306], [3.931, 2.956, 18.96], [9.08, 4.81, 20.546], [7.395, 7.058, 18.9], [9.089, 7.531, 20.738], [9.089, 0.809, 22.124], [5.589, 10.058, 20.54], [3.417, 0.554, 18.188], [10.446, 6.051, 18.466], [4.91, 8.082, 17.401], [0.456, 8.61, 18.932], [2.09, 6.058, 22.126], [3.58, 8.431, 18.902], [0.811, 0.601, 18.123], [9.079, 10.058, 20.54], [0.182, 4.382, 15.648], [7.338, 4.765, 22.507], [5.589, 4.809, 20.545], [5.591, 0.808, 22.126], [9.029, 0.322, 13.742], [6.334, 5.397, 18.54], [8.803, 7.272, 16.34], [3.84, 1.954, 22.552], [0.341, 3.394, 21.026], [1.584, 3.341, 14.832], [9.238, 7.705, 18.226], [2.088, 4.805, 20.544], [9.308, 2.367, 17.196], [3.842, 8.643, 21.023], [2.091, 2.279, 20.734], [5.59, 7.53, 20.74], [2.088, 10.054, 20.539], [0.549, 10.068, 14.09], [10.171, 4.303, 17.546], [0.338, 10.013, 22.492], [0.341, 7.206, 22.552], [5.928, 9.72, 17.694], [2.372, 2.331, 16.297], [0.341, 8.642, 21.022], [2.054, 4.83, 13.15], [7.34, 3.399, 21.029], [9.408, 0.975, 18.69], [7.342, 7.207, 22.554], [3.841, 3.394, 21.026], [7.108, 3.639, 18.98], [5.256, 1.346, 18.528], [0.342, 1.954, 22.551], [9.089, 6.06, 22.129], [5.592, 2.281, 20.74], [1.159, 9.341, 15.792], [2.043, 9.451, 17.803], [5.591, 6.059, 22.13], [9.09, 2.282, 20.738], [0.339, 4.764, 22.497], [6.195, 6.582, 16.51], [2.27, 6.13, 18.585], [4.355, 5.977, 18.272], [2.09, 7.528, 20.736], [3.601, 8.878, 16.259], [7.34, 8.648, 21.026], [2.568, 7.106, 14.466], [9.09, 2.186, 12.183], [9.345, 1.933, 13.903], [9.494, 6.562, 13.472], [9.108, 0.65, 12.136], [0.938, 3.202, 11.644], [9.943, 10.264, 11.297], [7.347, 10.28, 17.284], [2.342, 7.997, 15.678], [4.001, 3.674, 16.592], [7.884, 5.705, 14.446], [7.581, 0.078, 14.334], [1.947, 7.319, 17.112], [0.274, 2.936, 19.005], [8.515, 4.363, 14.032]]}, "structure_after_r2SCAN": {"cell_angstrom": [10.5, 10.5, 28.0], "elements": "O Si O O O O O O O O O O O Si Si Si O O Si Si O O O O Si Si O Si Si O Si O Si O O O O Si O Si Si O O O Si O O O O O Si O O O O O O O Si O Si O Si O O Si Si Si Si O O O Hf O O Hf Hf O O O O O O O O O O O O Hf O O O Hf O Hf O O O O O O Hf O Hf O O Hf Hf Hf O O Hf O O O Hf Hf O O O O Hf O Hf Hf O Hf O Hf O Hf O O Hf Hf O O O Hf O O O Hf O O Be Li Be O O Be Be Li O Be O O Be", "tags": "011001110001000011001101111100011001001110000010100101100001111000110011111211222221112122211112112122211122112122221122112121221122211222111212111111111111111", "positions_angstrom": [[9.02, 7.674, 6.327], [6.063, 9.504, 11.971], [3.401, 7.306, 11.026], [6.569, 7.898, 8.937], [5.704, 0.952, 7.979], [2.332, 10.151, 13.217], [3.429, 4.487, 15.073], [2.773, 1.891, 9.52], [7.184, 9.766, 6.389], [5.627, 4.313, 5.761], [6.888, 3.154, 7.646], [0.505, 1.678, 14.205], [9.786, 10.264, 6.287], [10.114, 6.482, 6.665], [3.222, 9.884, 6.607], [6.782, 3.162, 6.018], [5.856, 7.905, 12.154], [1.962, 4.337, 17.778], [4.653, 4.762, 7.027], [9.652, 3.538, 6.302], [5.607, 5.94, 10.571], [0.85, 8.069, 10.545], [3.261, 10.345, 8.159], [5.367, 2.494, 10.054], [3.238, 5.671, 13.995], [2.018, 7.043, 10.202], [2.202, 10.208, 10.648], [10.104, 8.628, 11.392], [9.175, 4.836, 8.924], [6.327, 1.685, 5.527], [5.993, 0.391, 6.455], [7.032, 9.823, 10.662], [3.148, 0.104, 11.921], [0.166, 2.249, 6.16], [3.303, 5.57, 6.602], [9.617, 4.55, 12.901], [5.41, 5.811, 7.993], [2.508, 6.942, 7.019], [4.573, 9.972, 11.604], [1.99, 4.405, 11.532], [7.789, 8.757, 9.674], [2.224, 7.022, 8.612], [3.272, 8.268, 6.527], [9.987, 6.098, 8.257], [8.67, 9.215, 6.818], [1.891, 0.118, 5.986], [8.762, 7.931, 10.718], [4.352, 3.371, 7.863], [8.089, 4.75, 16.924], [10.084, 5.055, 5.855], [0.534, 0.724, 6.689], [9.525, 4.17, 10.32], [1.067, 7.062, 6.308], [3.52, 1.703, 11.984], [7.535, 0.441, 15.81], [8.748, 9.251, 8.439], [8.274, 3.358, 5.446], [9.363, 3.619, 7.885], [5.638, 2.512, 8.452], [3.425, 4.032, 10.926], [7.792, 6.084, 15.95], [4.483, 5.85, 12.975], [9.877, 3.499, 11.712], [4.597, 10.316, 5.887], [0.81, 0.624, 8.319], [6.348, 6.304, 9.192], [3.813, 2.502, 10.587], [4.806, 6.774, 11.688], [2.168, 0.381, 9.209], [7.698, 5.417, 9.188], [6.617, 10.153, 13.301], [1.412, 5.616, 10.678], [7.577, 2.373, 16.42], [5.616, 2.396, 16.869], [8.367, 2.867, 14.601], [2.22, 0.741, 22.1], [2.257, 2.195, 18.226], [10.316, 8.33, 13.0], [3.969, 7.14, 22.531], [3.969, 9.947, 22.472], [7.468, 9.949, 22.48], [7.471, 1.89, 22.53], [3.97, 4.698, 22.477], [8.882, 9.631, 17.825], [7.454, 1.08, 18.289], [4.057, 2.891, 18.941], [9.21, 4.744, 20.524], [7.528, 6.973, 18.888], [9.219, 7.466, 20.716], [9.219, 0.744, 22.102], [5.718, 9.992, 20.518], [3.534, 0.504, 18.148], [10.55, 5.985, 18.441], [5.005, 8.01, 17.372], [0.601, 8.521, 18.912], [2.22, 5.992, 22.104], [3.693, 8.381, 18.878], [0.928, 0.538, 18.134], [9.209, 9.993, 20.518], [0.287, 4.298, 15.631], [7.468, 4.7, 22.485], [5.719, 4.744, 20.523], [5.721, 0.743, 22.104], [9.074, 0.268, 13.705], [6.436, 5.327, 18.517], [8.899, 7.204, 16.323], [3.97, 1.888, 22.53], [0.471, 3.329, 21.004], [1.653, 3.26, 14.783], [9.356, 7.643, 18.2], [2.217, 4.74, 20.522], [9.416, 2.302, 17.188], [3.972, 8.578, 21.001], [2.221, 2.213, 20.712], [5.72, 7.465, 20.718], [2.217, 9.989, 20.517], [0.595, 10.0, 14.085], [10.292, 4.237, 17.53], [0.468, 9.948, 22.47], [0.471, 7.14, 22.53], [6.05, 9.628, 17.675], [2.444, 2.279, 16.265], [0.47, 8.577, 21.0], [2.075, 4.788, 13.123], [7.47, 3.334, 21.007], [9.524, 0.921, 18.674], [7.471, 7.142, 22.532], [3.971, 3.329, 21.004], [7.219, 3.561, 18.951], [5.378, 1.281, 18.508], [0.472, 1.889, 22.529], [9.218, 5.994, 22.107], [5.722, 2.216, 20.718], [1.242, 9.285, 15.778], [2.16, 9.404, 17.778], [5.721, 5.993, 22.108], [9.22, 2.217, 20.716], [0.469, 4.698, 22.475], [6.298, 6.494, 16.506], [2.361, 6.085, 18.57], [4.463, 5.931, 18.286], [2.22, 7.463, 20.714], [3.705, 8.816, 16.228], [7.469, 8.582, 21.004], [2.614, 7.042, 14.446], [9.133, 2.138, 12.154], [9.413, 1.871, 13.871], [9.539, 6.51, 13.444], [9.15, 0.605, 12.112], [0.973, 3.158, 11.59], [9.961, 10.219, 11.256], [7.462, 10.21, 17.28], [2.438, 7.94, 15.66], [4.114, 3.528, 16.464], [7.959, 5.635, 14.432], [7.642, 0.025, 14.319], [2.064, 7.251, 17.08], [0.393, 2.872, 18.985], [8.599, 4.297, 14.025]]}, "run_times": ["melt and quench of 2 cells with the learned potential PET-MAD, 64 runs (159 atoms): 2,230 to 5,603 s each on 4 vCPUs (AMD EPYC, Intel Xeon).", "r²SCAN relaxation, 128 runs (159 atoms): 107 to 1,411 s each on 16 vCPUs (AMD EPYC, Intel Xeon).", "HSE06 single point, 4 runs (159 atoms): 487 to 757 s each on 16 vCPUs (AMD EPYC, Intel Xeon)."]}